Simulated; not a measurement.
{"step": "Mo((CH3)3CN)(N(CH3)2)* → Mo(N(CH3)2)* + (CH3)3CN*", "face": "tetragonal MoSi₂(112)", "about": "Part of a network of reactions for the thermal atomic layer deposition of MoSi2 on itself. The slab was cut from the crystal at rev-vdW-DF2's lattice (a = 3.215, c = 7.867 Å), and is 8.3 Å thick, with its lowest 57% of atoms held and Si outermost. In rev-vdW-DF2 it had the lowest surface energy of 19 endings of 9 low-index faces that aren't polar, each in its smallest cell, at chemical potentials midway between those of the film's equilibria with its two neighbouring solids. In rev-vdW-DF2's tests of this slab with Cl, CO and an adatom, a finer k-mesh than the energies' moved an energy of adsorption by up to 0.02 eV (1.8%), a wider cell (where the site was the same) by 0.03 eV (2.3%), and more held layers by 0.09 eV (7.4%), where the percentages are of those energies' mean size. Its outer atoms shift off their symmetric places, in patterns that lie within 0.02 eV a cell of one another. The film is taken to be this form of the crystal, though it may grow in another, or be amorphous.", "method": "Plane-wave PAW DFT in our DFT code. rev-vdW-DF2 made the structures and vibrations, from starts that learned potentials proposed, and r²SCAN+rVV10, optB88-vdW and RPBE are single points on those structures. optB88-vdW is close kin to rev-vdW-DF2, so their agreement shows little, and RPBE has no dispersion, so it binds large fragments too weakly. A star marks what is adsorbed. Each fragment is alone in its cell on a clean face, where a film that grows is crowded and rough. Energies are electronic, with no zero-point energy unless they say so. The slab is Mo24Si60, with its lowest 48 atoms held, in a cell of 1.24 nm² by 27.5 Å, with a dipole correction. Its k-mesh is 2×2 shifted for structures and 3×3 for energies, which are extrapolated from a Gaussian smearing of 0.2 eV. Each energy had a search for lower electronic states. rev-vdW-DF2's also tested for a magnet, and the other methods have spin only where it found one. Wavenumbers are with the slab held still, so by the reduced mass the stretch of a bond to one of its atoms is too low, by up to about half where that atom is much the lighter. Reactants and products are each at their lowest found, and apart, from runs that aren't among those timed here. Atoms count as bonded within 1.22 times the sum of their covalent radii plus 0.1 Å, and hollows of different stacking aren't told apart.", "search": "The learned potential PET-MAD began 18 scans and 40 guesses with the bonds half made, and refined the lowest, which it also tried at 24 other places. Another learned potential climbed from 32 copies of the lowest tops. DFT tried 3 of the lowest paths, and a lower one may exist. Moves between sites and conformers are taken to be faster than the step. One calculator jumped between all these structures, which is the likely cause of any warning on its trajectory's energy.", "known_errors": ["Against 15 barriers of small molecules on Ru, Rh, Ir and NiAl, derived from measurements (three are those of functionals that match molecular beams, one of them RPBE), the mean absolute error was 0.41 eV (46% of the mean size) in rev-vdW-DF2, 0.50 (55%) in r²SCAN+rVV10, 0.35 (39%) in optB88-vdW and 0.16 (18%) in RPBE. On average rev-vdW-DF2 put the 7 from the gas 0.56 eV (77%) too low, the 5 splittings on the surface 0.29 eV (31%) too low and the 3 recombinations 0.28 eV (22%) too high. In rev-vdW-DF2, 29 differences between them of over 0.2 eV (0.87 on average) were 58% off, and 86% had the right sign. So rev-vdW-DF2 missed our pass mark (0.2 eV and 25%, with differences under 50% off and 85% right in sign). RPBE met it. Trends between faces are barely tested. No measured case had a halogen, a precursor or a large ligand, or was on Mo or a silicide.", "In all 26 whole reactions that were checked against tabulated enthalpies (of metal halides, carbonyls and RuO₄), all four methods put the way from the gaseous precursor to the film too far uphill, by a mean 1.6 to 1.9 eV a molecule (47% to 57% of the mean size). Their spread doesn't show this error, and how it's shared among the steps is unknown.", "A random 162 steps were searched again on PET-MAD alone, about three times as hard and from another seed. In rev-vdW-DF2 its top was over 0.1 eV lower (about 14% of a typical barrier) in 24, and that much higher in 11. Only 10 of the lower ones were converged saddles that lead to the products, and those were at most 0.5 eV lower.", "As a test of the program alone, VASP made r²SCAN+rVV10 single points on the same structures for 1099 steps of smaller fragments without spin. Its barriers differed from our DFT code's by a mean 0.004 eV (0.6% of their mean size), and by at most 0.03."], "outcome": "The top is a saddle that was converged on DFT's forces, with a negative curvature along its mode. DFT relaxations from its two sides gave the structures before and after it. Those could stop at 0.05 eV/Å, so either may be a shelf and no true minimum. The saddle's mode hardly changes the reacting Mo–C distance, so it's mainly another motion, such as a turn, a slide or an approach to the slab.", "top_above_the_reactants_eV": {"rev-vdW-DF2": 1.37, "r²SCAN+rVV10": 1.47, "optB88-vdW": 1.39, "RPBE": 1.54, "range": "0.17 eV, 12% of their mean size (0.10 eV without RPBE)"}, "reaction_energy_eV": {"rev-vdW-DF2": 0.08, "r²SCAN+rVV10": 0.13, "optB88-vdW": 0.1, "RPBE": 0.27, "range": "0.19 eV, 131% of their mean size (0.05 eV without RPBE)", "signs": "agree"}, "rates": {"about": "By transition-state theory, at kT/h over the highest in free energy of the top and the two sides, with no tunnelling, diffusion or count of equivalent paths. Where two fragments meet, a constant is per site, and is to be multiplied by both coverages. The adsorbate's atoms vibrate harmonically on a rigid slab, with imaginary modes and those under 50 cm⁻¹ raised to that, which understates the entropy of what is loosely bound.", "°C": [200, 300, 400], "forward": {"rev-vdW-DF2_zero_point_change_to_the_top_eV": -0.05, "rev-vdW-DF2_prefactor_over_the_top_at_300_°C_per_s": "2.0e+12", "log10_rate_constant_per_s": {"rev-vdW-DF2": [-1.9, 0.6, 2.4], "r²SCAN+rVV10": [-2.8, -0.2, 1.7], "optB88-vdW": [-2.0, 0.5, 2.3], "RPBE": [-3.6, -0.9, 1.1], "range": [1.7, 1.5, 1.3], "range_without_RPBE": [0.9, 0.8, 0.7]}}, "backward": {"rev-vdW-DF2_zero_point_change_to_the_top_eV": -0.05, "rev-vdW-DF2_prefactor_over_the_top_at_300_°C_per_s": "5.1e+12", "log10_rate_constant_per_s": {"rev-vdW-DF2": [-0.5, 1.8, 3.4], "r²SCAN+rVV10": [-1.1, 1.4, 3.1], "optB88-vdW": [-0.4, 1.9, 3.5], "RPBE": [-0.4, 1.9, 3.6], "range": [0.7, 0.5, 0.5], "range_without_RPBE": [0.7, 0.5, 0.4]}}}, "in_rev-vdW-DF2": {"apart": {"Mo((CH3)3CN)(N(CH3)2)*": "Mo to 2 Mo and 5 Si; N to 1 Si (×2)", "Mo(N(CH3)2)*": "Mo to 2 Mo and 5 Si; N to 1 Si", "(CH3)3CN*": "N to 1 Mo and 2 Si"}, "along_the_path": {"before": {"eV_against_the_top_on_the_structures_mesh": -0.72, "parting_Mo1–C2_Å": 2.59, "bonded": "Mo to 2 Mo and 5 Si; N to 1 Mo and 2 Si; N to 1 Si"}, "top": {"eV_against_the_top_on_the_structures_mesh": 0.0, "parting_Mo1–C2_Å": 2.62, "bonded": "Mo to 2 Mo and 5 Si; N to 1 Mo and 1 Si; N to 1 Si"}, "after": {"eV_against_the_top_on_the_structures_mesh": -1.27, "parting_Mo1–C2_Å": 3.2, "bonded": "Mo to 2 Mo and 5 Si; N to 1 Mo and 2 Si; N to 1 Si"}}, "at_the_top": {"bonds_to_the_slab_Å": {"Mo1–Si(s)": [2.48, 2.49, 2.5, 2.51, 2.56], "Mo1–Mo(s)": [3.13, 3.22], "N15–Si(s)": [1.67], "N15–Mo(s)": [2.56], "N20–Si(s)": [1.85]}, "own_bonds_Å": {"Mo1–C2": 2.62, "Mo1–H5": 2.15, "C2–C6": 1.55, "C6–C7": 1.54, "C6–C11": 1.54, "C6–N15": 1.44, "Mo1–N20": 2.29, "C16–N20": 1.47, "N20–C21": 1.47}, "bader_charge_e": -1.56, "bader_charges_e": {"Mo1": 0.32, "C2": -0.05, "C6": 0.43, "C7": 0.02, "C11": 0.02, "N15": -1.56, "C16": 0.3, "N20": -1.34, "C21": 0.31}, "work_function_eV": {"clean": 4.58, "with_it": 3.56}, "d_band_centre_of_the_bonded_atoms_when_clean_eV": -0.28, "largest_move_of_a_slab_atom_Å": 0.39, "wavenumbers_cm-1": "31i 51 87 100 116 126 134 137 183 200 215 219 241 245 268 279 283 283 333 356 404 409 450 492 492 554 769 851 895 907 941 971 1015 1020 1062 1073 1117 1131 1163 1169 1197 1208 1259 1333 1355 1382 1389 1406 1419 1421 1426 1431 1435 1438 1443 1447 1483 2673 2821 2889 2895 2923 2929 2945 2949 2977 2991 3002 3002 3009 3012 3015", "structure_Å": "Mo1 0.00 0.00 0.74; C2 -0.01 1.58 2.82; H3 0.97 1.33 2.35; H4 0.07 1.32 3.88; H5 -0.88 0.99 2.42; C6 -0.31 3.09 2.61; C7 0.66 3.90 3.49; H8 1.70 3.68 3.20; H9 0.49 4.98 3.34; H10 0.53 3.66 4.55; C11 -1.77 3.36 3.04; H12 -1.98 4.43 2.97; H13 -1.95 3.02 4.08; H14 -2.47 2.83 2.37; N15 -0.15 3.49 1.24; C16 1.85 -1.76 2.71; H17 1.70 -1.10 3.58; H18 2.67 -1.36 2.09; H19 2.15 -2.76 3.09; N20 0.62 -1.86 1.92; C21 -0.46 -2.46 2.73; H22 -1.35 -2.63 2.12; H23 -0.73 -1.78 3.57; H24 -0.14 -3.43 3.15; Si(s) -0.04 0.09 -1.78; Mo(s) -0.81 2.56 -1.05; Mo(s) 2.38 -0.75 -1.16; Si(s) 1.51 1.62 -0.39; Si(s) -1.61 -1.57 -0.50; Si(s) -2.27 0.78 0.05; Si(s) 0.78 -2.28 0.13; Si(s) 0.79 4.32 0.14"}}, "run_times": ["a search for a fragment's poses with the learned potential PET-MAD (108 atoms): 552 s on 16 vCPUs (AMD EPYC).", "a search for a step's saddles with the learned potential PET-MAD (108 atoms): 1,636 s on 16 vCPUs (AMD EPYC).", "rev-vdW-DF2 search for a saddle and its ends in our DFT code, with the learned potential PET-MAD choosing the steps, 2 runs (108 atoms): 1,361 to 1,595 s each on 16 vCPUs (AMD EPYC, Intel Xeon).", "rev-vdW-DF2 relaxation of a slab in our DFT code (84 atoms): 23 s on 16 vCPUs (AMD EPYC).", "rev-vdW-DF2 single point on a slab in our DFT code, with a search for lower electronic states, 3 runs (84 to 108 atoms): 18 to 262 s each on 16 vCPUs (AMD EPYC).", "r²SCAN+rVV10 single point on a slab in our DFT code, with a search for lower electronic states, 2 runs (84 to 108 atoms): 123 to 136 s each on 16 vCPUs (AMD EPYC).", "optB88-vdW single point on a slab in our DFT code, with a search for lower electronic states, 2 runs (84 to 108 atoms): 34 to 44 s each on 16 vCPUs (AMD EPYC).", "RPBE single point on a slab in our DFT code, with a search for lower electronic states, 2 runs (84 to 108 atoms): 23 to 51 s each on 16 vCPUs (AMD EPYC).", "searches for saddles and their ends with a learned potential, and not DFT (108 atoms): 35 s on one shared H100.", "rev-vdW-DF2 force constants of an adsorbate by finite differences in our DFT code, 4 runs (108 atoms): 463 to 1,629 s each on 16 vCPUs (AMD EPYC, Intel Xeon)."]}